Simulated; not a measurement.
{"formula": "YPd2Sn", "space_group": "Fm-3m", "property": "electron–phonon coupling and superconductivity", "method": {"name": "Harmonic phonons and their coupling to the electrons by linear response in PBEsol, with spin–orbit coupling, and then the isotropic Eliashberg equations, with an assumed μ* of 0.13, the conventional value (arXiv:cond-mat/9604124), which we take at the phonons' root mean square energy", "program": "dft", "known_error": "In our tests on 11 heavy superconductors it gave 0.4 to 3.4 times the measured transition temperatures, and typically 0.8 times."}, "notes": ["The mesh of phonons stands for a supercell 14 Å wide. The electrons' smearing of 0.4 eV, with which the phonons were calculated, can hide a weak charge-density wave. For the sums over the Fermi surface, the phonons and their coupling were interpolated onto a much denser mesh.", "Our own script gets the gap at 0 K, which is Δ and not 2Δ, from the isotropic transition by Mitrović's fit, the coherence length from that gap, and the penetration depth from λ and the plasma energy, as means over directions for a crystal without defects.", "It's in PBEsol since we don't run r²SCAN's linear response with spin–orbit coupling.", "The remaining notes are on the crystal's structure and ground state.", "A real form can lie above another if it is made at high pressure or temperature. DFT can also misrank two forms, as r²SCAN puts rutile above anatase, and hcp Co above bcc."], "caution": "Some of these results are doubtful; see the notes after them.", "structure": {"cell": {"a": 6.752}, "sites": [["Y", "4a", 0, 0, 0], ["Pd", "8c", 0.25, 0.25, 0.25], ["Sn", "4b", 0.5, 0.5, 0.5]], "relaxed_in": "r²SCAN", "starting_structure": "a measured one from the Crystallography Open Database"}, "values": {"electron_phonon_coupling_lambda": 1.43, "lambda_by_the_element_that_moves": {"Y": 0.2, "Pd": 1.09, "Sn": 0.15}, "three_lowest_branches_share_of_lambda_percent": 84, "most_strongly_coupled_share_of_the_zone_that_gives_half_of_lambda_percent": 31, "superconducting_temperature_K": 5.3, "superconducting_temperature_at_other_mu_star_K": {"0.10": 6.0, "0.16": 4.6}, "superconducting_temperature_anisotropic_K": 5.4, "superconducting_temperature_by_mcmillans_formula_K": 5.0, "superconducting_temperature_by_allen_and_dynes_formula_K": 5.6, "superconducting_gap_meV": 0.97, "gap_spread_percent": 54, "london_penetration_depth_nm": 71, "coherence_length_nm": 47, "sommerfeld_coefficient_with_phonon_enhancement_mJ_per_K2_per_mol_of_formula_units": 11, "states_of_both_spins_at_fermi_level_per_eV_per_atom": 0.48, "plasma_energy_eV": 4.3, "root_mean_square_fermi_speed_1e6_m_per_s": 0.53, "coupling_weighted_logarithmic_mean_phonon_energy_meV": 4.4, "coupling_weighted_root_mean_square_phonon_energy_meV": 6.5, "lambda_times_mean_square_phonon_energy_meV2": 60, "phonon_energy_below_which_half_of_lambda_lies_meV": 3.9, "highest_phonon_energy_meV": 23}, "measured": ["The measured electron–phonon coupling is 0.7, by McMillan's formula from the critical temperature, on a polycrystal (Saadaoui et al., arXiv:1307.6386, 2013).", "The measured superconducting critical temperature is 4.9 K (quoted by Winterlik et al., arXiv:0808.2356, 2008).", "The coupling isn't measured directly. It is fitted to a tunnelling spectrum, or worked out from the critical temperature with an assumed Coulomb repulsion.", "Measured: electron–phonon coupling constant 0.7 (polycrystal, by McMillan's formula, inverted McMillan formula from Tc and the Debye temperature).", "Measured: superconducting temperature 4.92 K (D0_3 (BiF3 type)).", "Measured: superconducting temperature 4.9 K (Heusler)."], "ground_state": {"method": "r²SCAN", "program": "dft", "energy_above_hull_meV_per_atom": 27, "magnetic_order": "none"}, "notes_on_the_results": {"notes": ["The values aren't for the structure given, but for the one to which it relaxes again in PBEsol without spin–orbit coupling, where its volume is 2.6% smaller.", "Phonons under 3.9 meV give half of λ. Phonons this soft may be real, or too soft. In our test, r²SCAN gave Cd such phonons, and over twice its measured λ.", "The anisotropic transition temperature is from equations that let the gap vary over the Fermi surface, and follow the density of states away from the Fermi level. At a quarter of that temperature, the middle 90% of the states at the Fermi level have gaps of 0.58 to 1.09 meV, a spread of 54% of their mean.", "With an eighth of the points on the mesh for the Fermi surface, λ comes out within 1%, and the transition within 0.1 K. The full mesh's density of states is within 3% of the converged one. There were 2 runs, in which the phonons' mesh, the k-points and the Fermi surface's mesh stood for supercells of the following widths. At 12, 35 and 116 Å, the softest phonons depended much on their interpolation, and λ was 1.42. The run at 14, 43 and 114 Å gave this result. Since another run had very soft or imaginary phonons, the crystal may be nearly unstable, and the result is rougher than usual. At q = (0.5, 0.5, 0.5) in the reciprocal axes of the cell that is given, where a distortion would double the primitive cell, the phonons are merely interpolated, so an instability there could be missed.", "Its λ is over 1.3, and one so large is often overstated. In our test, three compounds with one got about two to three times the λ that measurements give.", "The remaining notes are on the crystal's structure and ground state.", "The crystal lies 27 meV per atom above another structure of this formula, one built by analogy with a form of YPt₂Sn, in space group P6_3/mmc."]}, "run_times": {"this_property": ["PBEsol single point (4 atoms, 5×5×5 k-mesh): 4 s on 4 vCPUs (Intel Xeon).", "PBEsol relaxation, 2 runs (4 atoms): 6 s (8×8×8 k-mesh, 4 steps) and 14 s (14×14×14 k-mesh, 5 steps) on 4 vCPUs (Intel Xeon).", "PBEsol+SOC DFPT electron–phonon coupling with its ground state, Boltzmann resistivity and Eliashberg equations, 2 runs (4 atoms): 19 min (9×9×9 k-mesh, 3×3×3 q-mesh, 24×24×24 fine k- and q-mesh) and 25 min (432 k-points, 16-point q-mesh, 16,000-point fine k- and q-mesh) on 60 vCPUs (Intel Xeon).", "Together these used 44 vCPU-hours."]}}